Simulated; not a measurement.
{"formula": "RbSbB2O6", "space_group": "Cc", "property": "Raman spectrum", "method": {"name": "harmonic modes at Γ, from force constants, Born charges and Raman tensors by perturbation theory in r²SCAN, with Placzek's formula for a powder's areas at 532 nm and 300 K, off resonance", "program": "The DFT code, with our own scripts for the modes, their symmetries and their areas", "known_error": "In our tests on 40 insulators, half of 110 measured Raman lines were met within 1.4%, and nine in ten within 7%; the line of largest area was the one that is measured strongest in 8 of 10 crystals (whose spectra we took from memory), and no efficiency was set against a measured one."}, "notes": ["Strongest means of largest area. Widths aren't calculated, and a narrow line may stand taller.", "Only a few kinds of bond are examined in naming a mode's motion, so it may also stretch others.", "Stability away from Γ wasn't calculated.", "The values leave out spin–orbit coupling.", "The remaining notes are on the crystal's structure and ground state.", "The gap in r²SCAN is typically 20 to 30% too narrow, by our tests."], "caution": "The crystal's structure or ground state is in some doubt; see the notes after the results.", "structure": {"cell": {"a": 11.761, "b": 7.181, "c": 7.447, "beta": 125.39}, "sites": [["Rb", "4a", 0, 0.0218, 0], ["Sb", "4a", 0.0923, 0.4862, 0.8337], ["B", "4a", 0.2928, 0.1333, 0.0046], ["B", "4a", 0.3253, 0.2067, 0.5923], ["O", "4a", 0.0939, 0.4187, 0.089], ["O", "4a", 0.1935, 0.2568, 0.8624], ["O", "4a", 0.2463, 0.0513, 0.4768], ["O", "4a", 0.2699, 0.3804, 0.5375], ["O", "4a", 0.4272, 0.1828, 0.154], ["O", "4a", 0.4633, 0.1971, 0.764]], "relaxed_in": "r²SCAN", "starting_structure": "a measured one from the Crystallography Open Database"}, "values": {"lines_allowed_by_symmetry": 57, "strongest_line_cm-1": 191, "strongest_line_percent_of_area": 21, "strongest_line_efficiency_1e-9_per_cm_per_sr": 62, "total_efficiency_1e-9_per_cm_per_sr": 290, "lines": [{"frequency_cm-1": 48, "symmetry": "A″", "area_percent_of_strongest": null, "kinetic_energy_and_motion": "Rb 67%, O 27%"}, {"frequency_cm-1": 73, "symmetry": "A′", "area_percent_of_strongest": 4, "kinetic_energy_and_motion": "Rb 71%, O 16%"}, {"frequency_cm-1": 85, "symmetry": "A′", "area_percent_of_strongest": 2, "kinetic_energy_and_motion": "Rb 66%, O 18%"}, {"frequency_cm-1": 95, "symmetry": "A″", "area_percent_of_strongest": 2, "kinetic_energy_and_motion": "Rb 87%"}, {"frequency_cm-1": 102, "symmetry": "A′", "area_percent_of_strongest": 2, "kinetic_energy_and_motion": "Rb 69%, O 19%"}, {"frequency_cm-1": 108, "symmetry": "A″", "area_percent_of_strongest": 3, "kinetic_energy_and_motion": "O 63%, Rb 31%"}, {"frequency_cm-1": 122, "symmetry": "A′", "area_percent_of_strongest": 11, "kinetic_energy_and_motion": "O 59%, Rb 31%"}, {"frequency_cm-1": 125, "symmetry": "A″", "area_percent_of_strongest": 2, "kinetic_energy_and_motion": "Rb 73%"}, {"frequency_cm-1": 127, "symmetry": "A′", "area_percent_of_strongest": 8, "kinetic_energy_and_motion": "O 70%"}, {"frequency_cm-1": 141, "symmetry": "A″", "area_percent_of_strongest": 1, "kinetic_energy_and_motion": "O 84%; bends B₂O₅ groups"}, {"frequency_cm-1": 178, "symmetry": "A″", "area_percent_of_strongest": "<1", "kinetic_energy_and_motion": "O 78%; turns B₂O₅ groups"}, {"frequency_cm-1": 191, "symmetry": "A′", "area_percent_of_strongest": 100, "kinetic_energy_and_motion": "O 75%, Sb 16%; turns B₂O₅ groups"}, {"frequency_cm-1": 204, "symmetry": "A″", "area_percent_of_strongest": 4, "kinetic_energy_and_motion": "O 79%"}, {"frequency_cm-1": 207, "symmetry": "A″", "area_percent_of_strongest": 3, "kinetic_energy_and_motion": "O 58%, Sb 40%"}, {"frequency_cm-1": 210, "symmetry": "A′", "area_percent_of_strongest": 3, "kinetic_energy_and_motion": "O 52%, Sb 45%"}, {"frequency_cm-1": 225, "symmetry": "A′", "area_percent_of_strongest": 2, "kinetic_energy_and_motion": "O 75%, Sb 19%"}, {"frequency_cm-1": 238, "symmetry": "A′", "area_percent_of_strongest": 3, "kinetic_energy_and_motion": "O 71%, Sb 20%"}, {"frequency_cm-1": 243, "symmetry": "A″", "area_percent_of_strongest": 2, "kinetic_energy_and_motion": "Sb 50%, O 48%"}, {"frequency_cm-1": 259, "symmetry": "A′", "area_percent_of_strongest": 21, "kinetic_energy_and_motion": "O 96%"}, {"frequency_cm-1": 272, "symmetry": "A″", "area_percent_of_strongest": 2, "kinetic_energy_and_motion": "O 81%"}, {"frequency_cm-1": 279, "symmetry": "A′", "area_percent_of_strongest": 34, "kinetic_energy_and_motion": "O 88%"}, {"frequency_cm-1": 285, "symmetry": "A″", "area_percent_of_strongest": 5, "kinetic_energy_and_motion": "O 55%, Sb 38%"}, {"frequency_cm-1": 298, "symmetry": "A′", "area_percent_of_strongest": 20, "kinetic_energy_and_motion": "O 69%, Sb 25%"}, {"frequency_cm-1": 335, "symmetry": "A″", "area_percent_of_strongest": 3, "kinetic_energy_and_motion": "O 87%"}, {"frequency_cm-1": 337, "symmetry": "A″", "area_percent_of_strongest": 1, "kinetic_energy_and_motion": "O 92%"}, {"frequency_cm-1": 341, "symmetry": "A′", "area_percent_of_strongest": 13, "kinetic_energy_and_motion": "O 81%"}, {"frequency_cm-1": 362, "symmetry": "A″", "area_percent_of_strongest": "<1", "kinetic_energy_and_motion": "O 81%, Sb 17%"}, {"frequency_cm-1": 396, "symmetry": "A′", "area_percent_of_strongest": 8, "kinetic_energy_and_motion": "O 94%"}, {"frequency_cm-1": 414, "symmetry": "A″", "area_percent_of_strongest": "<1", "kinetic_energy_and_motion": "O 59%, Sb 40%"}, {"frequency_cm-1": 445, "symmetry": "A′", "area_percent_of_strongest": 9, "kinetic_energy_and_motion": "O 93%; bends B₂O₅ groups"}, {"frequency_cm-1": 446, "symmetry": "A″", "area_percent_of_strongest": 3, "kinetic_energy_and_motion": "O 84%; bends B₂O₅ groups"}, {"frequency_cm-1": 509, "symmetry": "A′", "area_percent_of_strongest": 9, "kinetic_energy_and_motion": "O 75%, B 21%; bends B₂O₅ groups"}, {"frequency_cm-1": 516, "symmetry": "A″", "area_percent_of_strongest": "<1", "kinetic_energy_and_motion": "O 81%, B 15%; bends B₂O₅ groups"}, {"frequency_cm-1": 570, "symmetry": "A″", "area_percent_of_strongest": 7, "kinetic_energy_and_motion": "O 75%, B 19%; bends B₂O₅ groups"}, {"frequency_cm-1": 572, "symmetry": "A′", "area_percent_of_strongest": 23, "kinetic_energy_and_motion": "O 80%; bends B₂O₅ groups"}, {"frequency_cm-1": 650, "symmetry": "A″", "area_percent_of_strongest": 3, "kinetic_energy_and_motion": "B 51%, O 49%; bends B₂O₅ groups"}, {"frequency_cm-1": 654, "symmetry": "A′", "area_percent_of_strongest": "<1", "kinetic_energy_and_motion": "O 76%, B 20%; bends B₂O₅ groups"}, {"frequency_cm-1": 666, "symmetry": "A″", "area_percent_of_strongest": 1, "kinetic_energy_and_motion": "O 52%, B 47%; bends B₂O₅ groups"}, {"frequency_cm-1": 680, "symmetry": "A′", "area_percent_of_strongest": 5, "kinetic_energy_and_motion": "B 74%, O 25%; bends B₂O₅ groups"}, {"frequency_cm-1": 688, "symmetry": "A′", "area_percent_of_strongest": 5, "kinetic_energy_and_motion": "B 70%, O 29%; bends B₂O₅ groups"}, {"frequency_cm-1": 711, "symmetry": "A″", "area_percent_of_strongest": 2, "kinetic_energy_and_motion": "O 90%; bends B₂O₅ groups"}, {"frequency_cm-1": 718, "symmetry": "A′", "area_percent_of_strongest": 59, "kinetic_energy_and_motion": "O 82%, B 17%; bends B₂O₅ groups"}, {"frequency_cm-1": 720, "symmetry": "A″", "area_percent_of_strongest": 12, "kinetic_energy_and_motion": "B 72%, O 28%; bends B₂O₅ groups"}, {"frequency_cm-1": 756, "symmetry": "A″", "area_percent_of_strongest": 2, "kinetic_energy_and_motion": "O 91%; stretches Sb–O"}, {"frequency_cm-1": 760, "symmetry": "A′", "area_percent_of_strongest": "<1", "kinetic_energy_and_motion": "O 94%; stretches Sb–O"}, {"frequency_cm-1": 893, "symmetry": "A″", "area_percent_of_strongest": 2, "kinetic_energy_and_motion": "O 83%, B 15%; stretches B–O symmetrically"}, {"frequency_cm-1": 898, "symmetry": "A′", "area_percent_of_strongest": 47, "kinetic_energy_and_motion": "O 83%, B 17%; stretches B–O symmetrically"}, {"frequency_cm-1": 1053, "symmetry": "A″", "area_percent_of_strongest": 1, "kinetic_energy_and_motion": "O 95%; stretches B–O symmetrically"}, {"frequency_cm-1": 1060, "symmetry": "A′", "area_percent_of_strongest": "<1", "kinetic_energy_and_motion": "O 97%; stretches B–O"}, {"frequency_cm-1": 1217, "symmetry": "A″", "area_percent_of_strongest": 3, "kinetic_energy_and_motion": "B 58%, O 42%; stretches B–O"}, {"frequency_cm-1": 1232, "symmetry": "A′", "area_percent_of_strongest": 1, "kinetic_energy_and_motion": "B 59%, O 41%; stretches B–O"}, {"frequency_cm-1": 1277, "symmetry": "A′", "area_percent_of_strongest": 2, "kinetic_energy_and_motion": "B 73%, O 27%; stretches B–O antisymmetrically"}, {"frequency_cm-1": 1318, "symmetry": "A″", "area_percent_of_strongest": 1, "kinetic_energy_and_motion": "B 71%, O 29%; stretches B–O"}, {"frequency_cm-1": 1343, "symmetry": "A″", "area_percent_of_strongest": 1, "kinetic_energy_and_motion": "B 71%, O 29%; stretches B–O"}, {"frequency_cm-1": 1349, "symmetry": "A′", "area_percent_of_strongest": "<1", "kinetic_energy_and_motion": "B 74%, O 26%; stretches B–O"}, {"frequency_cm-1": 1383, "symmetry": "A′", "area_percent_of_strongest": "<1", "kinetic_energy_and_motion": "B 71%, O 29%; stretches B–O"}, {"frequency_cm-1": 1407, "symmetry": "A″", "area_percent_of_strongest": 3, "kinetic_energy_and_motion": "B 69%, O 30%; stretches B–O antisymmetrically"}], "optical_modes_by_where_symmetry_allows_them": {"Raman and infrared": "28A′ + 29A″"}, "mean_electronic_permittivity": 2.89}, "ground_state": {"method": "r²SCAN", "program": "dft", "energy_above_hull_meV_per_atom": 0, "magnetic_order": "none"}, "notes_on_the_results": {"notes": ["Its lines under 50 cm⁻¹ aren't counted among the strongest, in the shares or in the efficiencies. They lie close to the laser's own line, and their areas go nearly as the inverse square of an unsure frequency. As calculated, and in percent of the strongest line above 50 cm⁻¹, the area is 5 at 48 cm⁻¹.", "In the vibration at 191 cm⁻¹, with the largest move of an atom taken as 0.1 Å, the first-order changes of length include 0.00 to +0.03 Å for Sb–O (1.95 to 2.01 Å long, and changing most at 1.96) and −0.07 to +0.11 Å for Rb–O (2.80 to 3.07 Å long, and changing most at 3.02).", "For the three strongest lines above 50 cm⁻¹, the sites with at least 15% of the kinetic energy are: O6 (19%), O1 (16%), Sb (16%) and O2 (15%) in the A′ line at 191 cm⁻¹; O3 (33%) and O6 (17%) in the A′ line at 718 cm⁻¹; O6 (22%), O4 (19%) and O5 (17%) in the A′ line at 898 cm⁻¹. An element's sites are numbered in the structure's order.", "Polar modes are given at their transverse frequencies, with only the Raman area that is scattered within about 15 cm⁻¹ of those. Their longitudinal and oblique waves scatter at other frequencies, up to 1491 cm⁻¹, and are left out of the lines, the total and the shares.", "The remaining notes are on the crystal's structure and ground state.", "Learned potentials relaxed some other structures of this formula and put them higher, and DFT didn't calculate them, so one may still be lower."]}, "run_times": {"this_property": ["r²SCAN DFPT Γ-point phonons, permittivity and Born charges with their ground state (20 atoms, 45 k-points, further k-points of its own for the field's response): 55 s on 16 vCPUs (AMD EPYC).", "r²SCAN DFPT Raman tensors and χ⁽²⁾ with their ground state (20 atoms, 3×3×3 k-mesh, further k-points of its own for the field's response): 2.0 min on 16 vCPUs (AMD EPYC).", "Together these used 47 vCPU-minutes."]}}